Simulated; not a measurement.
{"formula": "Ca2ScNbO6", "space_group": "C2/m", "property": "refractive index and optical absorption", "method": {"name": "r²SCAN by independent particles, moved to HSE06's gap, without excitons, local fields, phonons or spin–orbit coupling", "program": "dft", "known_error": "In our tests on 54 crystals with direct gaps over 1.2 eV, it missed the refractive index measured below the gap by 3% on average, while Abbe numbers were about a quarter too high, and absorption near the edge was often only half the measured."}, "notes": ["The onsets share the error of HSE06's gap. In our tests on 35 oxides of early transition metals to which it gave over 4 eV, HSE06's gap was always wider than the measured one, mostly an edge of absorption, by 1.0 eV on average.", "The remaining notes are on the crystal's structure and ground state.", "In a wide-gap oxide of Ti, V, Nb, Ta, Mo or W, the gap in r²SCAN is typically 0 to 15% below the measured edge of absorption, by our tests."], "caution": "The crystal's structure or ground state is in some doubt; see the notes after the results.", "values": {"refractive_index_at_long_wavelengths": 2.06, "electronic_permittivity": 4.24, "refractive_index_at_589_nm": 2.11, "refractive_index_at_589_nm_by_polarisation": {"along b": 2.1, "at 22° from c": 2.11, "at 58° from a": 2.12}, "birefringence_at_long_wavelengths": 0.021, "birefringence_at_589_nm": 0.023, "abbe_number": 29, "onset_of_direct_absorption_at_1_per_μm_eV": 5.03, "onset_above_band_gap_eV": 0.35, "onset_of_direct_absorption_at_10_per_μm_eV": 5.17, "direct_absorption_at_589_nm_per_μm": 0, "efficiency_of_an_ideal_solar_cell_0.5_μm_thick_by_direct_absorption_percent": 0.0}, "structure": {"cell": {"a": 9.614, "b": 5.618, "c": 5.579, "beta": 125.16}, "sites": [["Ca", "4i", 0.2494, 0, 0.7284], ["Sc", "2a", 0, 0, 0], ["Nb", "2d", 0, 0.5, 0.5], ["O", "4i", 0.2585, 0, 0.1526], ["O", "8j", 0.0588, 0.2546, 0.316]], "relaxed_in": "r²SCAN", "starting_structure": "a calculated one from the Alexandria database"}, "ground_state": {"method": "r²SCAN", "program": "dft", "energy_above_hull_meV_per_atom": 23, "magnetic_order": "none"}, "notes_on_the_results": {"notes": ["Every transition is moved up by 1.06 eV, which makes the least direct gap 4.73 eV, as in HSE06. The band gap in HSE06 is 4.68 eV, and without phonons nothing is absorbed between the two.", "The transition across r²SCAN's least direct gap, at Γ, is weak: its Kane energy 2|p|²/m is 0.03 eV, as a mean over polarisations. The first transition at that point whose mean Kane energy is 1 eV or more lies 0.39 eV higher.", "Some polarisation reaches 1 per μm at 4.97 eV, and at 5.09 eV all of them do, a spread of 0.12 eV. The first polarisation lies along b and the last at 59° from c, 90° apart.", "Up to 12 eV, the mean ε₂, smoothed by 0.1 eV, has peaks of 6.3 at 6.1 eV, 5.3 at 7.7 eV and 6.7 at 9.2 eV.", "The remaining notes are on the crystal's structure and ground state.", "The crystal lies 23 meV per atom above another structure of this formula, one from the Materials Project in space group P2_1/c."]}, "run_times": {"this_property": ["HSE06 single point with band energies (10 atoms, 48 k-points, bands at 8 k-points): 10 s on 16 vCPUs (AMD EPYC).", "r²SCAN single point with independent-particle optics (10 atoms, 5×5×5 k-mesh, 89 bands, k·p interpolation between the k-points): 47 s on 4 vCPUs (AMD EPYC).", "r²SCAN single point with independent-particle optics (10 atoms, 5×5×5 k-mesh, 1 k-point for the optics, 38 empty bands): 13 s on 4 vCPUs (AMD EPYC).", "Together these used 6.7 vCPU-minutes."]}}